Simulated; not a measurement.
{"formula": "C15H12N4O2", "space_group": "P-1", "property": "relaxed structure and formation energy", "method": {"name": "r²SCAN+rVV10", "program": "dft", "known_error": "On molecular and organic crystals with hydrogen in our tests, none with a Hubbard U, it put 14 formation energies 0.1 eV per atom below their measured enthalpies, and made volumes 5% too small, on average. Its competing phases and elements may have used any of our builds. Put on one zero, their energies agreed within 0.13 meV per atom in nine of ten, but about one magnetic run in fifty ended in another state."}, "notes": ["The hull is built from a list of measured and predicted phases of these elements, in the same method. Most of those were relaxed by a learned potential and then loosely by DFT, which in a few left the potential's cell as it was.", "The formation energy leaves out zero-point energy, which matters with so much hydrogen, and in our tests those of compounds rich in N–H bonds lay 0.06 to 0.19 eV per atom below their measured enthalpies.", "The cohesive energy is relative to free atoms, and not to free molecules.", "An organic compound can lie far above the hull and still keep, since its bonds change only over high barriers.", "The groups are judged by their atoms' distances, and leave out bonds to metals.", "A label such as C1 counts that element's sites, in the structure's order.", "The formation energy is relative to graphite, H₂ molecules, O₂ molecules and N₂ molecules.", "Our list of phases has no other structure of this formula, so none was compared.", "In a crystal of molecules, the gap in r²SCAN+rVV10 was typically 35 to 45% narrower than by G₀W₀ in our tests."], "structure": {"cell": {"a": 6.684, "b": 7.691, "c": 12.834, "alpha": 85.12, "beta": 78.85, "gamma": 83.23}, "sites": [["C", "2i", 0.0267, 0.1104, 0.349], ["C", "2i", 0.0382, 0.2737, 0.5006], ["C", "2i", 0.0704, 0.7888, 0.5674], ["C", "2i", 0.2162, 0.489, 0.2028], ["C", "2i", 0.2403, 0.072, 0.3305], ["C", "2i", 0.2514, 0.2337, 0.4826], ["C", "2i", 0.2428, 0.775, 0.9586], ["C", "2i", 0.2423, 0.6931, 0.8662], ["C", "2i", 0.2903, 0.9401, 0.1571], ["C", "2i", 0.3521, 0.1336, 0.3984], ["C", "2i", 0.3693, 0.2966, 0.5499], ["C", "2i", 0.3959, 0.3182, 0.0564], ["C", "2i", 0.4002, 0.3991, 0.149], ["C", "2i", 0.4244, 0.769, 0.9987], ["C", "2i", 0.4183, 0.6044, 0.8112], ["H", "2i", 0.0385, 0.6498, 0.4335], ["H", "2i", 0.062, 0.9398, 0.7014], ["H", "2i", 0.1111, 0.0929, 0.8345], ["H", "2i", 0.1031, 0.8433, 0.9992], ["H", "2i", 0.1002, 0.7001, 0.8367], ["H", "2i", 0.1599, 0.267, 0.7738], ["H", "2i", 0.2353, 0.7583, 0.554], ["H", "2i", 0.2539, 0.3242, 0.0266], ["H", "2i", 0.4184, 0.5392, 0.7397], ["H", "2i", 0.422, 0.184, 0.8833], ["H", "2i", 0.4986, 0.9274, 0.2545], ["H", "2i", 0.5175, 0.1046, 0.385], ["O", "2i", 0.1234, 0.9983, 0.1337], ["O", "2i", 0.2258, 0.1613, 0.8053], ["N", "2i", 0.0652, 0.5619, 0.2454], ["N", "2i", 0.3507, 0.9719, 0.249], ["N", "2i", 0.4389, 0.8391, 0.0929], ["N", "2i", 0.468, 0.3466, 0.6036]], "relaxed_in": "r²SCAN+rVV10", "before_relaxation": {"source": "a measured one from the Crystallography Open Database", "space_group": "P-1", "cell": {"a": 6.847, "b": 7.814, "c": 13.091, "alpha": 86.71, "beta": 78.55, "gamma": 82.94}, "sites": [["C", "2i", 0.0279, 0.1113, 0.3476], ["C", "2i", 0.0376, 0.2711, 0.4988], ["C", "2i", 0.0676, 0.7899, 0.5681], ["C", "2i", 0.2172, 0.4902, 0.2023], ["C", "2i", 0.2361, 0.0735, 0.3283], ["C", "2i", 0.2454, 0.2325, 0.48], ["C", "2i", 0.2468, 0.7746, 0.9576], ["C", "2i", 0.2499, 0.6922, 0.8657], ["C", "2i", 0.2867, 0.9392, 0.1563], ["C", "2i", 0.3448, 0.1345, 0.3953], ["C", "2i", 0.3612, 0.2942, 0.5479], ["C", "2i", 0.4009, 0.318, 0.0568], ["C", "2i", 0.4019, 0.3995, 0.1487], ["C", "2i", 0.4224, 0.7686, 0.9974], ["C", "2i", 0.4231, 0.6041, 0.8118], ["H", "2i", 0.0299, 0.6621, 0.4436], ["H", "2i", 0.0484, 0.9306, 0.6968], ["H", "2i", 0.125, 0.109, 0.8354], ["H", "2i", 0.1256, 0.8349, 0.9931], ["H", "2i", 0.1295, 0.6967, 0.8394], ["H", "2i", 0.168, 0.258, 0.7805], ["H", "2i", 0.2093, 0.7636, 0.5564], ["H", "2i", 0.2799, 0.3216, 0.0312], ["H", "2i", 0.423, 0.5474, 0.7495], ["H", "2i", 0.4492, 0.18, 0.8887], ["H", "2i", 0.4669, 0.9266, 0.2531], ["H", "2i", 0.4866, 0.1093, 0.3833], ["O", "2i", 0.1223, 0.9925, 0.1356], ["O", "2i", 0.2296, 0.164, 0.8091], ["N", "2i", 0.0696, 0.5623, 0.2439], ["N", "2i", 0.3462, 0.973, 0.2461], ["N", "2i", 0.4343, 0.8406, 0.0915], ["N", "2i", 0.4563, 0.3414, 0.6015]]}}, "values": {"formation_energy_eV_per_atom": -0.117, "energy_above_hull_meV_per_atom": 215, "cohesive_energy_eV_per_atom": 5.22, "band_gap_eV": 2.95, "gap_is_direct": true, "least_direct_gap_eV": 2.95, "density_g_per_cm3": 1.45, "volume_Å3_per_atom": 9.72, "magnetic_order": "none", "covalent_groups_of_non_metals_per_formula_unit": {"C15H10N4O": 1, "H2O": 1}, "dimensions_of_bonding": 0, "is_polar": false, "nearest_neighbours_Å": {"H–O": 0.97, "H–N": 1.02, "C–H": 1.08, "C–N": 1.16, "C–O": 1.23, "C–C": 1.39}, "neighbours": {"C1, C2, C3, C7, C8, C10, C12 and C15": "1 H at 1.08 Å and 2 C at 1.39 to 1.40 Å (C–C–C 118 to 122°)", "C4 and C11": "1 N at 1.16 Å and 1 C at 1.42 Å (N–C–C 179°)", "C5 and C14": "1 N at 1.39 Å and 2 C at 1.40 Å", "C6 and C13": "3 C at 1.39 to 1.42 Å", "C9": "1 O at 1.23 Å and 2 N at 1.37 Å", "H1, H2, H4, H5, H7, H8, H9 and H12": "1 C at 1.08 Å", "H3": "1 O at 0.98 Å, facing 1 O at 1.75 Å (O–H···O 167°)", "H6": "1 O at 0.97 Å, facing 1 N at 1.92 Å (O–H···N 155°)", "H10 and H11": "1 N at 1.02 Å, facing 1 O at 1.83 to 1.92 Å (N–H···O 153 to 158°)", "O1": "1 C at 1.23 Å", "O2": "2 H at 0.97 and 0.98 Å (103° apart)", "N1 and N4": "1 C at 1.16 Å", "N2 and N3": "1 H at 1.02 Å and 2 C at 1.37 to 1.39 Å (C–N–C 127 to 128°)"}, "lowest_mixture_of_other_formulas": [{"formula": "C", "share_of_atoms": 0.424}, {"formula": "NH4CH2O2N", "space_group": "Ibam", "share_of_atoms": 0.333, "formation_energy_eV_per_atom": -0.731, "structure_is_from": "the Materials Project"}, {"formula": "NH3", "space_group": "P2_13", "share_of_atoms": 0.242, "formation_energy_eV_per_atom": -0.365, "structure_is_from": "the Materials Project"}], "energy_above_that_mixture_meV_per_atom": 215}, "measured": ["Measured at 173 K: a = 6.847 Å, b = 7.814 Å, c = 13.091 Å, α = 86.71°, β = 78.55° and γ = 82.94° (Custelcean et al., Crystal Growth & Design, 2006; COD 4504738). The relaxed volume is 5.8% smaller. In the measured cell, the relaxed fractional coordinates put every atom but H within 0.11 Å of its measured place, and every H within 0.23 Å. A measured place of H is often rough, above all where it was found with X-rays, which hardly see H and put it too near the atom that it is bonded to."], "notes_on_the_results": {"notes": ["DFT reaches this structure both by itself and after a learned potential has taken the relaxation's first steps. No distortion of lower symmetry was looked for, except any that an order of spins or orbitals brings, so the crystal may be unstable against one.", "Its volume ends 6% smaller than in the measured structure from which it began. The calculation leaves out thermal and zero-point expansion.", "The strongest bonds, judged by their lengths, form separate C₁₅H₁₀ON₄ and H₂O groups, and the shortest contact between those is H–O at 1.75 Å. Between atoms other than H it is O–O at 2.72 Å.", "No moments survive from a start with parallel spins.", "The band gap is direct, at a point near k = (0.05, 0.25, −0.46). The conduction bands are as low at the zone-boundary point k = (0.5, 0.5, 0), to within 0.01 eV. Here k is in the reciprocal axes of the conventional cell."]}, "run_times": {"relaxation_and_ground_state": ["The learned potential PET-MAD, first guess at the structure, which DFT may not use (66 atoms): 38 s on 4 vCPUs (Intel Xeon).", "r²SCAN+rVV10 single point, 2 runs (66 atoms, 18 k-points, spin-polarised): 8 to 13 s each on 16 vCPUs (AMD EPYC).", "r²SCAN+rVV10 relaxation, 5 runs (66 atoms): from 13 s (18 k-points, 2 steps) to 67 s (18 k-points, 13 steps) on 16 vCPUs (Intel Xeon), summing to 2.8 min.", "r²SCAN+rVV10 single point with band energies, 3 runs (66 atoms, 18 k-points): from 6 s (bands at 15 k-points) to 60 s (bands at 95 k-points) on 16 vCPUs, summing to 81 s.", "Together these used 75 vCPU-minutes."]}}